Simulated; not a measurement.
{"formula": "Tl2TeBr6", "space_group": "P4/mnc", "property": "refractive index and optical absorption", "method": {"name": "r²SCAN+rVV10 by independent particles, moved to HSE06's gap, without excitons, local fields, phonons or spin–orbit coupling", "program": "dft", "known_error": "In our tests on 54 crystals with direct gaps over 1.2 eV, it missed the refractive index measured below the gap by 3% on average, while Abbe numbers were about a quarter too high, and absorption near the edge was often only half the measured."}, "notes": ["The onsets share the error of HSE06's gap. In our tests on ten halides of Tl or Pb, HSE06 without spin–orbit coupling missed the measured gap by 0.3 eV on average, either way.", "In our tests on five halides of Tl or Pb, HSE06's gap with the coupling was 0.4 to 1.0 eV narrower than the measured one.", "The remaining notes are on the crystal's structure and ground state.", "Without spin–orbit coupling, the gap in r²SCAN+rVV10 of a halide of Tl or Pb is typically about 10% too narrow.", "With spin–orbit coupling a gap in r²SCAN+rVV10 is usually too narrow, so it needn't be nearer the real one than the gap without."], "caution": "Some of these results are doubtful; see the notes after them.", "structure": {"cell": {"a": 7.28, "c": 10.987}, "sites": [["Tl", "4d", 0, 0.5, 0.25], ["Te", "2a", 0, 0, 0], ["Br", "4e", 0, 0, 0.2476], ["Br", "8h", 0.2052, 0.3097, 0]], "relaxed_in": "r²SCAN+rVV10", "starting_structure": "a measured one from the Crystallography Open Database"}, "values": {"refractive_index_at_long_wavelengths": 2.44, "electronic_permittivity": 5.94, "refractive_index_at_589_nm": 2.68, "refractive_index_at_589_nm_by_polarisation": {"across c": 2.68, "along c": 2.69}, "birefringence_at_long_wavelengths": 0.01, "birefringence_at_589_nm": 0.011, "abbe_number": 6.1, "onset_of_direct_absorption_at_1_per_μm_eV": 2.84, "onset_above_band_gap_eV": 0.21, "onset_of_direct_absorption_at_10_per_μm_eV": 2.94, "direct_absorption_at_589_nm_per_μm": 0, "efficiency_of_an_ideal_solar_cell_0.5_μm_thick_by_direct_absorption_percent": 6.0}, "ground_state": {"method": "r²SCAN+rVV10", "program": "dft", "energy_above_hull_meV_per_atom": 0, "magnetic_order": "none"}, "notes_on_the_results": {"notes": ["Every transition is moved up by 0.43 eV, which makes the least direct gap 2.84 eV, as in HSE06. The band gap in HSE06 is 2.63 eV, and without phonons nothing is absorbed between the two.", "The transition across r²SCAN+rVV10's least direct gap, at R, is allowed: its Kane energy 2|p|²/m is 1.24 eV, as a mean over polarisations (1.1 across c and 1.6 along c). Several states lie at each end, and the Kane energy is summed over those at one end.", "Up to 10 eV, the mean ε₂, smoothed, has peaks of 11 at 3.7 eV, 7.4 at 4.7 eV and 7.3 at 6.1 eV.", "Sunlight (AM1.5G) offers 4.7 mA/cm² above the band gap of 2.63 eV, of which a film 500 nm thick on a mirror, with no reflection at its front, absorbs 2.8 by direct transitions. With only the radiative loss of a perfect absorber with that gap, a film's efficiency would be 6.0%.", "Spin–orbit coupling, which is left out, narrows the least direct gap by 0.24 eV, and may move the onsets by as much. The Abbe number would be lower, with the edge so near to blue light."]}, "run_times": {"this_property": ["HSE06 single point with band energies (18 atoms, 32 k-points, bands at 1 k-point): 31 s on 32 vCPUs (Intel Xeon).", "r²SCAN+rVV10 single point with independent-particle optics, 2 runs (18 atoms, 36 k-points): 43 s (1 k-point for the optics, 36 empty bands) and 9.4 min (101 empty bands) on 4 vCPUs (Intel Xeon).", "Together these used 57 vCPU-minutes."]}}